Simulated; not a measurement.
{"material": "amorphous Ga₀.₇In₀.₃O₁.₀₉N₀.₂₇ on GaN", "family": "amorphous insulators on GaN and silicon carbide", "design": {"channel": "GaN", "host": "Ga", "guest": "In", "share": 0.3, "nitrogen": 0.2}, "what": "one cell of amorphous Ga₀.₇In₀.₃O₁.₀₉N₀.₂₇", "formula": "Ga37In16N15O57", "method": "Quenched from the melt with the learned potential PET-MAD, which also gave the vibrations, and relaxed with its cell in r²SCAN (our DFT code). The gap with vibrations is from one snapshot, so its difference from the gap at rest is noisy. A gap is at Γ. It passes over one filled level for every 20 anions, and up to as many empty ones that are spread over fewer than ten atoms. The optical permittivity is from r²SCAN in VASP.", "check_against_measurements": {"summary": "Barriers for holes were compared with 18 photoemission values from three groups, mostly of simple oxides on GaN. A change of insulator within one group's values was 0.63 eV off, against 1.03 eV for predicting no change, but among the metal oxides alone it was hardly better than predicting no change. Barriers for electrons failed the same check (1.6 eV off, no better than no change), and oxynitrides, the interface's own dipole and the other properties are unchecked.", "properties": {"barrier for holes": {"bar": "missed, with an error in a change of 0.63 eV, where 0.5 was allowed and predicting no change gives 1.03", "least_change_taken_as_resolved": "0.65 eV"}}, "failed": {"barrier for electrons": "an error in a change of 1.63 eV, against a bar of 0.50 and 1.60 for predicting no change"}}, "known_limit": "Against 12 measured cases on GaN and SiC, ten of this method's conduction edges were within about 0.8 eV, as often high as low. MgO's was about 3 eV too low, and that of an oxide of Al and Ti 1.5 eV too high. So a change in the barrier for electrons between insulators was no better than predicting none.", "caveats": ["By our own rule, a cell is partly crystallised if its cations' strongest Bragg peak is over half a perfect crystal's. Glassy ones have 0.15 to 0.4 of it, and some lie between.", "The hybrid's gaps of these glasses can miss those of real films by about 2 eV either way. Silica's is 9.9 eV against a measured 8.9 (Afanas'ev and Stesmans, 2000), and MgO's barriers on GaN are 2.3 eV for holes and 0.1 for electrons, against a measured 1.2 and 2.8 (Supardan and colleagues, 2019)."], "quench_ps": 13.8, "partly_crystallised": false, "density_g_cm3": 5.82, "optical_permittivity_zz": 4.491, "gap_ev": {"r2scan": 1.565, "hse06": 2.498, "dielectric_dependent_pbe0": 2.983, "dielectric_dependent_pbe0_with_vibrations": 2.921}, "cations": {"Ga": {"anions_around": 4.351, "median_bond_angstrom": 1.904}, "In": {"anions_around": 4.938, "median_bond_angstrom": 2.149}}, "largest_force_left_ev_angstrom": 0.021, "structure_from_learned_potential": {"lattice_angstrom": [[11.671, 0.0, 0.0], [0.0, 11.671, 0.0], [0.0, 0.0, 11.671]], "sites_fractional": [["Ga", 0.5726, 0.5095, 0.9831], ["O", 0.2293, 0.3706, 0.9742], ["O", 0.8177, 0.3337, 0.0905], ["O", 0.3409, 0.2209, 0.5262], ["Ga", 0.2101, 0.5293, 0.3131], ["N", 0.1072, 0.6209, 0.6378], ["O", 0.9759, 0.4937, 0.9436], ["Ga", 0.1125, 0.0591, 0.0389], ["In", 0.3925, 0.3894, 0.5018], ["In", 0.5109, 0.2058, 0.1247], ["Ga", 0.9763, 0.8526, 0.9583], ["O", 0.8828, 0.636, 0.4682], ["O", 0.9956, 0.4254, 0.4903], ["Ga", 0.3714, 0.9782, 0.1902], ["N", 0.7442, 0.4365, 0.3462], ["In", 0.0697, 0.3375, 0.902], ["O", 0.9559, 0.7923, 0.1034], ["N", 0.4593, 0.8319, 0.2052], ["O", 0.2089, 0.0837, 0.9025], ["O", 0.6805, 0.6992, 0.3285], ["N", 0.4801, 0.0387, 0.6029], ["Ga", 0.6915, 0.2358, 0.6071], ["O", 0.0605, 0.9935, 0.1852], ["In", 0.6097, 0.0253, 0.7608], ["O", 0.055, 0.8326, 0.5182], ["Ga", 0.5557, 0.8991, 0.0863], ["O", 0.5978, 0.9436, 0.4068], ["O", 0.195, 0.2171, 0.2965], ["Ga", 0.8672, 0.3582, 0.4169], ["O", 0.3435, 0.0306, 0.3378], ["Ga", 0.5514, 0.7979, 0.3449], ["Ga", 0.0309, 0.5767, 0.5014], ["O", 0.8209, 0.8603, 0.9222], ["Ga", 0.7193, 0.5843, 0.4364], ["Ga", 0.1061, 0.8307, 0.1489], ["O", 0.0618, 0.0432, 0.3955], ["In", 0.0537, 0.0452, 0.5698], ["Ga", 0.75, 0.5508, 0.6973], ["O", 0.8074, 0.049, 0.3941], ["O", 0.1241, 0.4541, 0.2034], ["Ga", 0.4384, 0.8187, 0.8487], ["Ga", 0.9069, 0.0922, 0.8192], ["Ga", 0.7218, 0.9766, 0.5036], ["O", 0.3435, 0.7751, 0.961], ["O", 0.351, 0.5802, 0.2683], ["Ga", 0.9663, 0.3354, 0.6527], ["O", 0.3912, 0.1946, 0.8041], ["Ga", 0.3705, 0.0725, 0.9239], ["O", 0.2142, 0.8346, 0.7727], ["Ga", 0.7083, 0.0599, 0.2647], ["O", 0.2277, 0.4301, 0.4324], ["O", 0.7217, 0.0793, 0.6235], ["N", 0.3786, 0.5107, 0.6294], ["O", 0.8109, 0.8562, 0.554], ["In", 0.4766, 0.1135, 0.4317], ["O", 0.4305, 0.9739, 0.8152], ["Ga", 0.6919, 0.7656, 0.877], ["O", 0.2085, 0.8557, 0.2713], ["Ga", 0.1745, 0.7936, 0.4071], ["O", 0.5794, 0.2669, 0.5025], ["O", 0.8283, 0.2923, 0.557], ["O", 0.5717, 0.2616, 0.97], ["Ga", 0.3526, 0.1272, 0.6564], ["O", 0.6351, 0.2813, 0.7462], ["Ga", 0.4502, 0.4673, 0.2061], ["N", 0.8474, 0.0989, 0.1808], ["Ga", 0.2315, 0.5213, 0.6925], ["Ga", 0.7581, 0.4578, 0.1793], ["O", 0.6565, 0.6465, 0.982], ["O", 0.884, 0.4676, 0.6959], ["In", 0.1149, 0.2925, 0.4279], ["O", 0.9589, 0.2851, 0.3127], ["N", 0.4607, 0.0397, 0.0614], ["O", 0.4909, 0.7351, 0.4788], ["O", 0.4194, 0.5531, 0.0542], ["N", 0.1688, 0.6863, 0.0869], ["O", 0.1087, 0.4097, 0.736], ["N", 0.751, 0.1, 0.8739], ["O", 0.9696, 0.0297, 0.9583], ["O", 0.271, 0.8048, 0.5299], ["O", 0.2378, 0.5852, 0.8467], ["In", 0.7913, 0.0134, 0.0297], ["Ga", 0.9103, 0.7913, 0.4551], ["N", 0.9899, 0.9807, 0.7299], ["In", 0.3465, 0.7048, 0.134], ["Ga", 0.1922, 0.737, 0.9218], ["In", 0.7452, 0.2797, 0.914], ["O", 0.0353, 0.7357, 0.8658], ["O", 0.1336, 0.8938, 0.9927], ["O", 0.7134, 0.4538, 0.8997], ["In", 0.211, 0.3028, 0.1435], ["In", 0.8565, 0.8423, 0.728], ["O", 0.0571, 0.2284, 0.063], ["O", 0.6013, 0.4571, 0.1365], ["O", 0.0541, 0.2231, 0.5784], ["O", 0.4921, 0.418, 0.3537], ["O", 0.1176, 0.6443, 0.3793], ["O", 0.6763, 0.8594, 0.7425], ["O", 0.2483, 0.075, 0.1326], ["O", 0.939, 0.2514, 0.8055], ["In", 0.7962, 0.7601, 0.1906], ["Ga", 0.3254, 0.4905, 0.9388], ["Ga", 0.9357, 0.0084, 0.2922], ["O", 0.5689, 0.8459, 0.9394], ["N", 0.8104, 0.6613, 0.8018], ["In", 0.9982, 0.5796, 0.7829], ["N", 0.6465, 0.5641, 0.5799], ["Ga", 0.5034, 0.3017, 0.831], ["O", 0.387, 0.33, 0.154], ["Ga", 0.154, 0.9815, 0.792], ["Ga", 0.4944, 0.6219, 0.6052], ["Ga", 0.6194, 0.3249, 0.3589], ["Ga", 0.1846, 0.059, 0.2882], ["N", 0.6971, 0.9192, 0.1597], ["N", 0.5923, 0.1775, 0.2847], ["O", 0.9109, 0.8466, 0.3123], ["O", 0.4571, 0.7455, 0.7109], ["O", 0.2153, 0.046, 0.6583], ["Ga", 0.9221, 0.2384, 0.1641], ["N", 0.8423, 0.5867, 0.1233], ["In", 0.4315, 0.8702, 0.5795], ["O", 0.4668, 0.4498, 0.8706], ["Ga", 0.8086, 0.5705, 0.9573], ["Ga", 0.1615, 0.771, 0.6397], ["In", 0.0276, 0.5757, 0.1047]]}, "structure_after_r2scan": {"lattice_angstrom": [[11.595, -0.083, -0.183], [-0.083, 11.693, -0.031], [-0.183, -0.031, 11.66]], "sites_fractional": [["Ga", 0.5725, 0.5125, 0.9849], ["O", 0.2283, 0.3717, 0.9765], ["O", 0.8178, 0.332, 0.0937], ["O", 0.3367, 0.2198, 0.5252], ["Ga", 0.2132, 0.5282, 0.3166], ["N", 0.109, 0.622, 0.6381], ["O", 0.9759, 0.4944, 0.9426], ["Ga", 0.1139, 0.0585, 0.0394], ["In", 0.3986, 0.3869, 0.504], ["In", 0.5122, 0.2054, 0.1241], ["Ga", 0.9753, 0.8536, 0.9571], ["O", 0.8828, 0.6352, 0.4663], ["O", 0.9986, 0.425, 0.4947], ["Ga", 0.3726, 0.9799, 0.1891], ["N", 0.7463, 0.4366, 0.3455], ["In", 0.0678, 0.3379, 0.903], ["O", 0.9529, 0.7969, 0.1018], ["N", 0.4591, 0.8341, 0.204], ["O", 0.207, 0.0836, 0.9026], ["O", 0.6796, 0.6991, 0.3264], ["N", 0.4795, 0.0419, 0.6045], ["Ga", 0.6907, 0.2372, 0.6093], ["O", 0.0639, 0.9944, 0.1865], ["In", 0.6086, 0.0272, 0.759], ["O", 0.0565, 0.8324, 0.5182], ["Ga", 0.5538, 0.8982, 0.0839], ["O", 0.5931, 0.9396, 0.4151], ["O", 0.1945, 0.2188, 0.2985], ["Ga", 0.8692, 0.358, 0.4177], ["O", 0.3458, 0.0303, 0.3374], ["Ga", 0.5509, 0.7963, 0.3439], ["Ga", 0.032, 0.577, 0.4998], ["O", 0.8179, 0.8605, 0.9195], ["Ga", 0.7181, 0.5826, 0.4331], ["Ga", 0.1058, 0.8296, 0.1494], ["O", 0.0655, 0.0442, 0.3968], ["In", 0.0469, 0.0449, 0.5693], ["Ga", 0.7493, 0.5497, 0.6943], ["O", 0.8105, 0.044, 0.3941], ["O", 0.1266, 0.4525, 0.2034], ["Ga", 0.4318, 0.8201, 0.846], ["Ga", 0.904, 0.092, 0.8178], ["Ga", 0.7245, 0.977, 0.5045], ["O", 0.3447, 0.7747, 0.9623], ["O", 0.353, 0.579, 0.2689], ["Ga", 0.967, 0.3362, 0.6528], ["O", 0.3879, 0.195, 0.8021], ["Ga", 0.3702, 0.0734, 0.9209], ["O", 0.213, 0.8364, 0.7761], ["Ga", 0.7124, 0.0618, 0.2623], ["O", 0.2316, 0.4296, 0.4351], ["O", 0.7237, 0.0818, 0.6228], ["N", 0.3809, 0.5081, 0.6325], ["O", 0.8124, 0.8554, 0.5531], ["In", 0.4795, 0.1138, 0.4337], ["O", 0.4263, 0.9746, 0.8129], ["Ga", 0.6861, 0.7663, 0.8719], ["O", 0.2097, 0.8519, 0.2731], ["Ga", 0.1746, 0.7928, 0.4083], ["O", 0.5767, 0.2707, 0.5028], ["O", 0.8263, 0.2936, 0.5561], ["O", 0.5706, 0.2585, 0.9691], ["Ga", 0.3496, 0.1253, 0.6545], ["O", 0.6327, 0.2828, 0.7462], ["Ga", 0.4515, 0.4679, 0.2055], ["N", 0.8511, 0.098, 0.1809], ["Ga", 0.2331, 0.5215, 0.6914], ["Ga", 0.7609, 0.4572, 0.1794], ["O", 0.6563, 0.6503, 0.9816], ["O", 0.8829, 0.4673, 0.6979], ["In", 0.119, 0.2898, 0.4334], ["O", 0.9599, 0.2855, 0.3159], ["N", 0.4598, 0.0388, 0.0606], ["O", 0.4886, 0.7321, 0.4753], ["O", 0.4199, 0.555, 0.0563], ["N", 0.1671, 0.6863, 0.0852], ["O", 0.1081, 0.4096, 0.7371], ["N", 0.7497, 0.1012, 0.8747], ["O", 0.9692, 0.028, 0.9576], ["O", 0.2738, 0.8065, 0.532], ["O", 0.2361, 0.5861, 0.8467], ["In", 0.7918, 0.0108, 0.0287], ["Ga", 0.9093, 0.7908, 0.4546], ["N", 0.9859, 0.9815, 0.7289], ["In", 0.3447, 0.7044, 0.1363], ["Ga", 0.1906, 0.7394, 0.9233], ["In", 0.744, 0.2802, 0.9163], ["O", 0.0319, 0.738, 0.8634], ["O", 0.1353, 0.8937, 0.9976], ["O", 0.7108, 0.4538, 0.9049], ["In", 0.2127, 0.3013, 0.145], ["In", 0.8544, 0.8384, 0.7283], ["O", 0.0556, 0.2282, 0.0635], ["O", 0.6024, 0.4575, 0.1367], ["O", 0.0518, 0.222, 0.5799], ["O", 0.4938, 0.4181, 0.3538], ["O", 0.1188, 0.6418, 0.3789], ["O", 0.6733, 0.8616, 0.7371], ["O", 0.2505, 0.0808, 0.1339], ["O", 0.9381, 0.2502, 0.8035], ["In", 0.795, 0.7586, 0.1876], ["Ga", 0.324, 0.4911, 0.9395], ["Ga", 0.9391, 0.006, 0.2913], ["O", 0.568, 0.8488, 0.9356], ["N", 0.8046, 0.6613, 0.8016], ["In", 0.0032, 0.5782, 0.7827], ["N", 0.6444, 0.564, 0.575], ["Ga", 0.5015, 0.3034, 0.8301], ["O", 0.3896, 0.3283, 0.1538], ["Ga", 0.1512, 0.9824, 0.7897], ["Ga", 0.493, 0.6223, 0.6025], ["Ga", 0.6205, 0.3254, 0.3591], ["Ga", 0.1872, 0.0615, 0.2898], ["N", 0.6979, 0.9193, 0.1592], ["N", 0.5956, 0.1759, 0.2864], ["O", 0.9121, 0.8452, 0.3118], ["O", 0.4566, 0.7453, 0.7095], ["O", 0.2119, 0.0434, 0.6565], ["Ga", 0.9254, 0.2382, 0.166], ["N", 0.8444, 0.5867, 0.1235], ["In", 0.4406, 0.8704, 0.5759], ["O", 0.4639, 0.4493, 0.8732], ["Ga", 0.8083, 0.5736, 0.9557], ["Ga", 0.1656, 0.7721, 0.6396], ["In", 0.0291, 0.5722, 0.1061]]}, "run_times": ["r²SCAN and HSE06 on the channel's crystal in our DFT code (4 atoms): 11 s on 16 vCPUs (Intel Xeon).", "melt, quench and vibrations of the glass with PET-MAD, 6 runs (125 atoms): 2,183 to 3,270 s each on 4 vCPUs (AMD EPYC).", "r²SCAN relaxation of the glass in our DFT code, 5 runs (125 atoms): 107 to 531 s each on 16 vCPUs (AMD EPYC, Intel Xeon).", "levels of the glass in our DFT code, once with HSE06 and twice with dielectric-dependent PBE0, 5 runs (125 atoms): 410 to 652 s each on 16 vCPUs (AMD EPYC).", "r²SCAN relaxation of the glass in our DFT code, with no result: 263 s on 16 vCPUs (AMD EPYC).", "melt and quench of the insulator on the channel with PET-MAD, 10 runs (311 atoms): 1,279 to 1,990 s each on 16 vCPUs (AMD EPYC).", "r²SCAN relaxation of the stack in our DFT code, 10 runs (401 atoms): 484 to 831 s each on 16 vCPUs (AMD EPYC, Intel Xeon)."]}